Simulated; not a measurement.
{"formula": "Ba8Sr6Ni", "space_group": "R-3", "property": "electric field gradients and quadrupole couplings", "method": {"name": "r²SCAN", "program": "our DFT code", "known_error": "These runs use our DFT code's usual PAW data, as the ground state did."}, "notes": ["The gradients are for atoms at rest. Vzz is the tensor's principal value of largest size. A coupling is the size of eQVzz/h, for the isotope's tabulated quadrupole moment Q (Stone, IAEA, INDC(NDS)-0833, 2021). A site's number counts its element's sites in the structure's order.", "The gradients are those of the magnetic state, whose order, uneven filling of the orbitals or slight distortion can give a site a gradient or an asymmetry that the structure's symmetry forbids. Where it makes a site's atoms differ, the largest is given. An NQR line leaves out the hyperfine field of that order, which would split it.", "The remaining notes are on the crystal's structure and ground state.", "r²SCAN can give a metal moments that are too large, or that the real one lacks, and can choose the wrong order."], "caution": "Some of these results are doubtful; see the notes after them.", "values": {"sites": {"Ba1": {"Vzz_1e21_V_per_m2": 0.89, "asymmetry": 0.0, "Vzz_axis": "along c", "isotope": "137Ba", "quadrupole_coupling_size_MHz": 5.06, "highest_NQR_line_MHz": 2.53}, "Ba2": {"Vzz_1e21_V_per_m2": -2.35, "asymmetry": 0.38, "Vzz_axis": "at 15° to its shortest bond (to Ni)", "isotope": "137Ba", "quadrupole_coupling_size_MHz": 13.4, "highest_NQR_line_MHz": 6.86}, "Sr": {"Vzz_1e21_V_per_m2": -0.73, "asymmetry": 0.64, "isotope": "87Sr", "quadrupole_coupling_size_MHz": 5.35, "highest_NQR_line_MHz": 0.861}, "Ni": {"Vzz_1e21_V_per_m2": -0.62, "asymmetry": 0.0, "isotope": "61Ni", "quadrupole_coupling_size_MHz": 2.41, "highest_NQR_line_MHz": 1.21}}}, "structure": {"cell": {"a": 11.805, "c": 21.983}, "sites": [["Ba", "6c", 0, 0, 0.2545], ["Ba", "18f", 0.0461, 0.2321, 0.9189], ["Sr", "18f", 0.0548, 0.2363, 0.4192], ["Ni", "3a", 0, 0, 0]], "relaxed_in": "r²SCAN", "starting_structure": "a guess, made by putting other elements into another crystal's structure, and relaxing or resizing it with learned potentials"}, "ground_state": {"method": "r²SCAN", "program": "our DFT code", "energy_above_hull_meV_per_atom": null, "magnetic_order": "ferromagnetic", "kind_of_order_is_decided_in_this_method": false}, "notes_on_the_results": {"notes": ["At Ba1, a coarser mesh of k-points changes the gradient by 5%.", "The gradient at Ni is less sure than the known error says. In our repeats of gradients over 0.3 × 10²¹ V/m² that passed our other checks, our DFT code's and VASP's sizes differed by over a quarter at 17 of 48 sites of Ni, against 4% of the sites of most other elements.", "At Sr and Ni, a coarser mesh of k-points may change the gradient by up to a quarter, or by 0.04 × 10²¹ V/m² where it is small.", "The remaining notes are on the crystal's structure and ground state.", "We don't give the energy above the hull, which is in doubt."]}, "run_times": {"this_property": ["Our DFT code, r²SCAN single point with electric field gradients (15 atoms, 324 k-points, spin-polarised): 8.1 min on 16 vCPUs (Intel Xeon).", "Our DFT code, r²SCAN single point with electric field gradients on a coarser k-mesh as a check (15 atoms, 5×5×5 k-mesh, spin-polarised): 1.9 min on 16 vCPUs (Intel Xeon).", "Together these used 2.7 vCPU-hours."]}}